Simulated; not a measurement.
{"formula": "CoGeOSe", "space_group": "Pca2_1", "property": "orbital make-up of the electronic states", "method": {"name": "r²SCAN, with Löwdin's projections of the states", "program": "our DFT code", "known_error": "In our tests on 61 crystals, our DFT code and VASP agreed within 0.05 eV on a centre and 1 point on a share nine times in ten, but another choice of orbitals often changes a share by 10 to 60% of itself, and typically moves a centre by 0.1 eV, or by 0.3 for an early metal's d and 0.7 for a metal's p."}, "notes": ["Our DFT code projects the states on free atoms' orbitals, made orthogonal by Löwdin's method, and our own script averages over energy, so counts and shares are approximate.", "A shell's centre is the mean energy of the middle 80% of its filled states, over all its element's atoms, and its marks are the means around their 10% and 90% points. Its count includes its share of the bonds, so a formally empty shell has one too.", "What a shell has below the lowest energy that is counted, as in the 2s bands of N, O and F, is left out, so its count can be short.", "Energies are from the valence-band top, and states are counted down to −12 eV, or −17 for Ge 4s. A shell may have gaps between its marks, so its centre is a mean and needn't be a level. Weight in a distant band can pull a mark far out, and the centre too.", "The shares of the highest filled and the lowest empty state are means over any states that are degenerate with them. Those within 0.3 eV can differ, since a flatter band nearby can outweigh that state.", "The rest of the states lies in shells that aren't named, such as most elements' outer s, or in no orbital, as between the atoms. Most metals' empty p shells aren't projected on, so their neighbours' counts and shares take in part of that weight.", "These states are calculated without spin–orbit coupling, which would split Se 4p.", "The remaining notes are on the crystal's structure and ground state.", "r²SCAN can choose the wrong magnetic order, or give one to a crystal that really has none.", "r²SCAN puts the magnetic metals Cr, Fe and Co too low in energy beside many of their compounds, so this crystal's energy above the hull may be too high."], "caution": "The crystal's structure or ground state is in some doubt; see the notes after the results.", "values": {"filled_shells": {"Co 3d": {"electrons_per_atom": 7.4, "centre_eV": -2.47, "lower_mark_eV": -4.7, "upper_mark_eV": -0.6}, "Ge 4s": {"electrons_per_atom": 1.6, "centre_eV": -5.79, "lower_mark_eV": -9.6, "upper_mark_eV": -0.9}, "Ge 4p": {"electrons_per_atom": 1.4, "centre_eV": -3.49, "lower_mark_eV": -6.4, "upper_mark_eV": -0.7}, "O 2p": {"electrons_per_atom": 5.0, "centre_eV": -4.66, "lower_mark_eV": -8.3, "upper_mark_eV": -1.6}, "Se 4p": {"electrons_per_atom": 4.7, "centre_eV": -3.17, "lower_mark_eV": -5.4, "upper_mark_eV": -0.8}}, "shares_within_0.3_eV_of_the_valence_band_top_percent": {"Co 3d": 37, "Se 4p": 36, "O 2p": 9, "Ge 4p": 9, "Ge 4s": 7, "the rest": 3}, "shares_within_0.3_eV_of_the_conduction_band_bottom_percent": {"Co 3d": 76, "Ge 4p": 10, "Se 4p": 5, "O 2p": 3, "the rest": 6}, "shares_of_the_highest_filled_state_percent": {"Se 4p": 22, "Ge 4s": 22, "Co 3d": 20, "Ge 4p": 19, "O 2p": 13, "the rest": 2}, "shares_of_the_lowest_empty_state_percent": {"Co 3d": 71, "Ge 4p": 16, "Se 4p": 4, "O 2p": 2, "the rest": 6}}, "structure": {"cell": {"a": 7.875, "b": 6.827, "c": 5.565}, "sites": [["Co", "4a", 0.0957, 0.1546, 0], ["Ge", "4a", 0.106, 0.613, 0.1048], ["O", "4a", 0.0251, 0.413, 0.8973], ["Se", "4a", 0.0998, 0.1186, 0.4282]], "relaxed_in": "r²SCAN", "starting_structure": "a calculated one from the Open Quantum Materials Database"}, "ground_state": {"method": "r²SCAN", "program": "our DFT code", "energy_above_hull_meV_per_atom": 234, "magnetic_order": "antiferromagnetic"}, "notes_on_the_results": {"notes": ["The remaining notes are on the crystal's structure and ground state.", "In its magnetic order, a distortion shifts atoms by up to 0.01 Å, which is averaged out in the structure that is given.", "Without a U, the gap in r²SCAN of a compound with moments on an open d shell can be several times too narrow."]}, "run_times": {"this_property": ["Our DFT code, r²SCAN single point with density of states (32 atoms, 4×4×4 k-mesh, 7×7×7 k-mesh for the density of states, spin-polarised): 6.6 min on 16 vCPUs (AMD EPYC)."]}}